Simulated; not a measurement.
{"formula": "BiGaHfO5", "space_group": "C2/c", "property": "refractive index and optical absorption", "method": {"name": "r²SCAN with spin–orbit coupling, by independent particles, with the shift that would give HSE06's gap without the coupling, and without excitons, local fields or phonons", "program": "dft", "known_error": "In our tests it missed 15 measured gaps of compounds of Tl, Pb or Bi by 0.4 eV on average, mostly too low, and eight refractive indices were 4% too high."}, "notes": ["Each transition is smeared by 0.1 eV, which limits how well an onset is placed.", "The remaining notes are on the crystal's structure and ground state.", "With spin–orbit coupling a gap in r²SCAN is usually too narrow, so it needn't be nearer the real one than the gap without."], "values": {"refractive_index_at_long_wavelengths": 2.22, "electronic_permittivity": 4.93, "refractive_index_at_589_nm": 2.33, "refractive_index_at_589_nm_by_polarisation": {"at 19° from c": 2.25, "along b": 2.36, "at 43° from a": 2.37}, "birefringence_at_long_wavelengths": 0.109, "birefringence_at_589_nm": 0.118, "abbe_number": 14, "onset_of_direct_absorption_at_1_per_μm_eV": 3.21, "onset_above_band_gap_eV": 0.47, "onset_of_direct_absorption_at_10_per_μm_eV": 3.47, "direct_absorption_at_589_nm_per_μm": 0, "efficiency_of_an_ideal_solar_cell_0.5_μm_thick_by_direct_absorption_percent": 3.5}, "structure": {"cell": {"a": 6.813, "b": 9.294, "c": 7.462, "beta": 113.07}, "sites": [["Bi", "4e", 0, 0.3276, 0.25], ["Ga", "4e", 0, 0.678, 0.25], ["Hf", "4a", 0, 0, 0], ["O", "4e", 0, 0.0882, 0.25], ["O", "8f", 0.1156, 0.2067, 0.6142], ["O", "8f", 0.1847, 0.4446, 0.9284]], "relaxed_in": "r²SCAN", "starting_structure": "a calculated one from the Alexandria database"}, "ground_state": {"method": "r²SCAN", "program": "dft", "energy_above_hull_meV_per_atom": 80, "magnetic_order": "none"}, "notes_on_the_results": {"notes": ["Every transition is moved up by 0.71 eV, which without the coupling would make the least direct gap 3.15 eV, as in HSE06. The coupling narrows r²SCAN's least direct gap by 0.37 eV, to 2.08 eV, which the shift makes 2.79 eV. It narrows r²SCAN's band gap by 0.36 eV, and the same change turns the 3.09 eV in HSE06 into 2.73 eV.", "Direct absorption that is under 1 per μm, but can still matter in a thick piece, begins at the least direct gap of 2.79 eV.", "Some polarisation reaches 1 per μm at 3.12 eV, and at 3.32 eV all of them do, a spread of 0.21 eV. The first polarisation lies nearly perpendicular to the bc plane and the last at 5° from c, 89° apart.", "Up to 10 eV, the mean ε₂, smoothed, has peaks of 4.1 at 4.5 eV and 5.7 at 7.6 eV.", "Sunlight (AM1.5G) offers 3.7 mA/cm² above the band gap of 2.73 eV, of which a film 500 nm thick on a mirror, with no reflection at its front, absorbs 1.6 by direct transitions. With only the radiative loss of a perfect absorber with that gap, a film's efficiency would be 3.5%.", "Without the coupling, by the same functional and shift, absorption would reach 1 per μm at 3.68 eV, which is 0.59 eV above its band gap of 3.09 eV; the spread between polarisations would be 0.15 eV; the index at 589 nm would be 2.24; the Abbe number would be 20.5; a film's efficiency would be 1.0%.", "The remaining notes are on the crystal's structure and ground state.", "Without spin–orbit coupling, a wide gap in r²SCAN of an oxide of Bi is typically within about 10% of the measured edge of absorption."]}, "run_times": {"this_property": ["r²SCAN single point (16 atoms, 45 k-points): 11 s on 4 vCPUs (AMD EPYC).", "HSE06 single point with band energies (16 atoms, 45 k-points, bands at 6 k-points): 32 s on 16 vCPUs (AMD EPYC).", "r²SCAN+SOC single point with band energies (16 atoms, 45 k-points, with a search for the band edges over many further k-points): 23 s on 16 vCPUs (AMD EPYC).", "r²SCAN+SOC single point with independent-particle optics (16 atoms, 48 k-points, 1,296-point k-mesh for the optics, 116 empty bands): 63 min on 16 vCPUs (AMD EPYC).", "r²SCAN single point with independent-particle optics (16 atoms, 48 k-points, 1,296-point k-mesh for the optics, 58 empty bands): 2.7 min on 16 vCPUs (AMD EPYC).", "r²SCAN single point with independent-particle optics (16 atoms, 84 k-points, 58 empty bands): 7.9 min on 4 vCPUs (AMD EPYC).", "Together these used 18 vCPU-hours."]}}